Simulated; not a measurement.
{"formula": "Ba8PdPt4", "space_group": "Cm", "property": "orbital make-up of the electronic states", "method": {"name": "r²SCAN, with Löwdin's projections of the states", "program": "our DFT code", "known_error": "In our tests on 61 crystals, our DFT code and VASP agreed within 0.05 eV on a centre and 1 point on a share nine times in ten, but another choice of orbitals often changes a share by 10 to 60% of itself, and typically moves a centre by 0.1 eV, or by 0.3 for an early metal's d and 0.7 for a metal's p."}, "notes": ["Our DFT code projects the states on free atoms' orbitals, made orthogonal by Löwdin's method, and our own script averages over energy, so counts and shares are approximate.", "A shell's centre is the mean energy of the middle 80% of its filled states, over all its element's atoms, and its marks are the means around their 10% and 90% points. Its count includes its share of the bonds, so a formally empty shell has one too.", "Energies are from the Fermi level, and states are counted down to −12 eV, or −17 for Ba 5p. A shell may have gaps between its marks, so its centre is a mean and needn't be a level. Weight in a distant band can pull a mark far out, and the centre too.", "Densities of states are of both spins, and are converged to about 5%, except beside narrow peaks and in dips. Those at the Fermi level are averaged over about 0.1 eV, so beside a steep edge they take in its tail.", "The rest of the states lies in shells that aren't named, such as most elements' outer s, or in no orbital, as between the atoms. Most metals' empty p shells aren't projected on, so their neighbours' counts and shares take in part of that weight.", "The empty d shell of Ba is projected on for the shares, and not for the counts.", "The d shell of Ba is wide enough to take in part of the neighbours' states, so its weight at the Fermi level can be too high.", "These states are calculated without spin–orbit coupling, which would split Ba 5p and Pt 5d."], "values": {"filled_shells": {"Ba 5p": {"electrons_per_atom": 6.0, "centre_eV": -14.12, "lower_mark_eV": -14.5, "upper_mark_eV": -13.7}, "Pd 4d": {"electrons_per_atom": 9.7, "centre_eV": -2.46, "lower_mark_eV": -3.3, "upper_mark_eV": -1.9}, "Pt 5d": {"electrons_per_atom": 9.5, "centre_eV": -2.86, "lower_mark_eV": -3.2, "upper_mark_eV": -2.5}}, "states_at_the_fermi_level_per_eV_per_atom": 0.52, "mean_states_per_eV_per_atom_in_ranges_from_the_fermi_level": {"−1.5 to 0 eV": 0.4, "−0.3 to 0 eV": 0.5, "0 to 0.3 eV": 0.51, "0 to 1.5 eV": 0.93}, "shares_at_the_fermi_level_percent": {"Ba 5d": 64, "Pt 5d": 4, "Pd 4d": 1, "the rest": 31}, "states_at_the_fermi_level_per_eV_per_atom_of_its_element": {"Ba 5d": 0.54, "Pd 4d": 0.059, "Pt 5d": 0.068}}, "structure": {"cell": {"a": 18.303, "b": 4.811, "c": 12.634, "beta": 116.39}, "sites": [["Ba", "2a", 0, 0, 0], ["Ba", "2a", 0.0771, 0, 0.3541], ["Ba", "2a", 0.2033, 0, 0.7255], ["Ba", "2a", 0.3647, 0, 0.0942], ["Ba", "2a", 0.4827, 0, 0.5734], ["Ba", "2a", 0.6416, 0, 0.9376], ["Ba", "2a", 0.7489, 0, 0.3332], ["Ba", "2a", 0.854, 0, 0.6864], ["Pd", "2a", 0.664, 0, 0.528], ["Pt", "2a", 0.0457, 0, 0.7682], ["Pt", "2a", 0.2757, 0, 0.5143], ["Pt", "2a", 0.5575, 0, 0.1672], ["Pt", "2a", 0.8059, 0, 0.9128]], "relaxed_in": "r²SCAN", "starting_structure": "a calculated one from the Alexandria database"}, "ground_state": {"method": "r²SCAN", "program": "our DFT code", "energy_above_hull_meV_per_atom": 33, "magnetic_order": "none"}, "notes_on_the_results": {"notes": ["Within 1.5 eV of the Fermi level the density of states, per eV and atom and averaged over about 0.1 eV, is highest (1.30) at the upper end of that range. Within 1.5 eV of the Fermi level it is lowest (0.14) at the lower end of that range."]}, "run_times": {"this_property": ["Our DFT code, r²SCAN single point with density of states, 2 runs (13 atoms, 8×8×8 k-mesh, 15×15×15 k-mesh for the density of states): 12 to 14 min each on 16 vCPUs (AMD EPYC).", "Of these, the runs added for the analysis of the shells (methods run: r²SCAN) used 3.2 vCPU-hours.", "Of these, the runs added for the analysis of the Fermi level (methods run: r²SCAN) used 3.8 vCPU-hours.", "A calculation may also rest on runs that weren't added for it."]}}